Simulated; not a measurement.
{"formula": "Ni3Pt2Au", "space_group": "P4/mmm", "property": "plasma frequency and Fermi velocity", "method": {"name": "r²SCAN", "program": "The DFT code and BoltzTraP2 26.3.1", "known_error": "In our tests on 28 metals, its plasma frequencies missed the measured ones by 13% in the median and were mostly too high, most of all in the magnets Fe and FeSn, at 1.7 and 2.6 times the measured."}, "notes": ["BoltzTraP2 interpolated the bands from 255 irreducible k-points. The sums over the Fermi surface are at 300 K, without spin–orbit coupling. The plasma frequency is Drude's, unscreened. All electrons are taken to have one mean free path λ, which isn't calculated. Correlations that make electrons heavier are left out.", "These are the figures of the magnetic order that is given, and can change much with that order.", "The remaining notes are on the crystal's structure and ground state.", "r²SCAN can give a metal moments that are too large, or that the real one lacks, and can choose the wrong order."], "values": {"plasma_frequency_eV": 6.03, "rms_fermi_velocity_1e5_m_per_s": 4.23, "resistivity_times_mean_free_path_1e-16_ohm_m2": 7.48, "lowest_plasma_frequency_eV": 5.56, "highest_plasma_frequency_eV": 6.25, "resistivity_times_mean_free_path_along_best_axis_1e-16_ohm_m2": 6.68, "resistivity_times_mean_free_path_along_worst_axis_1e-16_ohm_m2": 9.84, "spin_polarisation_of_current_percent": 42}, "structure": {"cell": {"a": 2.735, "c": 10.766}, "sites": [["Ni", "1a", 0, 0, 0], ["Ni", "2g", 0, 0, 0.3255], ["Pt", "2h", 0.5, 0.5, 0.164], ["Au", "1d", 0.5, 0.5, 0.5]], "relaxed_in": "r²SCAN", "starting_structure": "a calculated one from the Alexandria database"}, "ground_state": {"method": "r²SCAN", "program": "dft", "energy_above_hull_meV_per_atom": 52, "magnetic_order": "ferromagnetic"}, "notes_on_the_results": {"notes": ["The plasma frequency is 6.25 eV in the ab plane and 5.56 along c, with a root mean square of 6.03.", "The resistivity times λ is 6.68 × 10⁻¹⁶ Ω m² in the ab plane and 9.84 along c, with a harmonic mean of 7.48.", "The mean plasma frequency is 5.09 eV for the majority spin and 3.24 eV for the minority spin, which add in squares. In these sums the two spins have 0.18 and 0.86 states per eV and atom, with root-mean-square velocities of 8.48 and 2.50 × 10⁵ m/s. With one relaxation time, the current's spin polarisation is 42%, in favour of the majority spin."]}, "run_times": {"this_property": ["r²SCAN single point with band energies, 3 runs (6 atoms, 1,296 k-points, spin-polarised): from 12 s (bands at 98 k-points) to 22 s (bands at 320 k-points) on 16 vCPUs (AMD EPYC), summing to 53 s.", "BoltzTraP2, band interpolation and Boltzmann transport, 2 runs (6 atoms): 67 s (21 bands, 255 irreducible k-points) and 74 s (20 bands, 98 irreducible k-points) on 4 vCPUs (AMD EPYC).", "Together these used 24 vCPU-minutes."]}}